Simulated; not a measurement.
{"formula": "YScIr2", "space_group": "P4/mmm", "property": "Bader charges", "method": {"name": "r²SCAN, with Bader's analysis of the density", "program": "our DFT code", "known_error": "In our tests on over 100 crystals, our DFT code's and VASP's mean charges of an element differed by 0.01 e in the median, and by about 0.3 e at most, in perchlorates, where our DFT code's match a calculation with all the electrons."}, "notes": ["A Bader charge is not an oxidation state: in a salt it's usually smaller, and in an alloy it also counts how the atoms share the space.", "Our own script averages the atoms' charges, and gives any maximum of the density on a bond between two like atoms of a non-metal or metalloid to those atoms.", "Electrons between the atoms, as in an electride, count as an atom's unless the density has a maximum there.", "The values leave out spin–orbit coupling."], "structure": {"cell": {"a": 3.262, "c": 6.844}, "sites": [["Y", "1a", 0, 0, 0], ["Sc", "1b", 0, 0, 0.5], ["Ir", "2h", 0.5, 0.5, 0.2703]], "relaxed_in": "r²SCAN", "starting_structure": "a calculated one from the Alexandria database"}, "values": {"mean_charges_e": {"Y": 1.67, "Sc": 1.64, "Ir": -1.66}, "mean_basin_volumes_Å3": {"Y": 13.5, "Sc": 9.6, "Ir": 24.9}}, "ground_state": {"method": "r²SCAN", "program": "our DFT code", "energy_above_hull_meV_per_atom": 28, "magnetic_order": "none"}, "run_times": {"this_property": ["Our DFT code, r²SCAN single point with Bader charges (4 atoms, 2,800 k-points): 17 s on 4 vCPUs (AMD EPYC)."]}}